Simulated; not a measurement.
{"formula": "HgCd4Se5", "space_group": "R3m", "property": "Raman spectrum", "method": {"name": "harmonic modes at Γ, from force constants by displacements in r²SCAN+rVV10, and Born charges and Raman tensors by perturbation theory in r²SCAN, with Placzek's formula for a powder's areas at 532 nm and 300 K, off resonance", "program": "The DFT code, with our own scripts for the modes, their symmetries and their areas", "known_error": "In our tests on 40 insulators, half of 110 measured Raman lines were met within 1.4%, and nine in ten within 7%."}, "notes": ["Strongest means of largest area. Widths aren't calculated, and a narrow line may stand taller.", "Only a few kinds of bond are examined in naming a mode's motion, so it may also stretch others.", "Polar modes are given at their transverse frequencies, with only the Raman area that is scattered within about 15 cm⁻¹ of those. Their longitudinal and oblique waves scatter at other frequencies, and are left out of the lines, the total and the shares.", "The values leave out spin–orbit coupling."], "caution": "Some of these results are doubtful; see the notes after them.", "values": {"lines_allowed_by_symmetry": 18, "strongest_line_cm-1": null, "strongest_line_percent_of_area": null, "strongest_line_efficiency_1e-9_per_cm_per_sr": null, "total_efficiency_1e-9_per_cm_per_sr": null, "lines": [{"frequency_cm-1": 18, "symmetry": "E", "area_percent_of_strongest": null, "kinetic_energy_and_motion": "Hg 55%, Se 26%, Cd 19%"}, {"frequency_cm-1": 23, "symmetry": "E", "area_percent_of_strongest": null, "kinetic_energy_and_motion": "Cd 61%, Se 38%"}, {"frequency_cm-1": 27, "symmetry": "E", "area_percent_of_strongest": null, "kinetic_energy_and_motion": "Cd 61%, Se 36%"}, {"frequency_cm-1": 31, "symmetry": "E", "area_percent_of_strongest": null, "kinetic_energy_and_motion": "Cd 65%, Se 35%"}, {"frequency_cm-1": 61, "symmetry": "A1", "area_percent_of_strongest": null, "kinetic_energy_and_motion": "Hg 44%, Cd 29%, Se 27%"}, {"frequency_cm-1": 70, "symmetry": "A1", "area_percent_of_strongest": null, "kinetic_energy_and_motion": "Cd 64%, Se 36%"}, {"frequency_cm-1": 103, "symmetry": "A1", "area_percent_of_strongest": null, "kinetic_energy_and_motion": "Cd 55%, Hg 25%, Se 20%"}, {"frequency_cm-1": 116, "symmetry": "A1", "area_percent_of_strongest": null, "kinetic_energy_and_motion": "Cd 79%, Se 21%"}, {"frequency_cm-1": 137, "symmetry": "E", "area_percent_of_strongest": null, "kinetic_energy_and_motion": "Se 77%, Hg 21%; stretches Hg–Se"}, {"frequency_cm-1": 158, "symmetry": "A1", "area_percent_of_strongest": null, "kinetic_energy_and_motion": "Se 65%, Cd 30%; stretches Cd–Se"}, {"frequency_cm-1": 168, "symmetry": "E", "area_percent_of_strongest": null, "kinetic_energy_and_motion": "Se 60%, Cd 40%; stretches Cd–Se"}, {"frequency_cm-1": 171, "symmetry": "E", "area_percent_of_strongest": null, "kinetic_energy_and_motion": "Se 62%, Cd 38%; stretches Cd–Se"}, {"frequency_cm-1": 174, "symmetry": "E", "area_percent_of_strongest": null, "kinetic_energy_and_motion": "Se 64%, Cd 36%; stretches Cd–Se"}, {"frequency_cm-1": 175, "symmetry": "E", "area_percent_of_strongest": null, "kinetic_energy_and_motion": "Se 65%, Cd 35%; stretches Cd–Se"}, {"frequency_cm-1": 184, "symmetry": "A1", "area_percent_of_strongest": null, "kinetic_energy_and_motion": "Se 82%"}, {"frequency_cm-1": 190, "symmetry": "A1", "area_percent_of_strongest": null, "kinetic_energy_and_motion": "Se 79%, Cd 21%; stretches Cd–Se"}, {"frequency_cm-1": 195, "symmetry": "A1", "area_percent_of_strongest": null, "kinetic_energy_and_motion": "Se 67%, Cd 32%; stretches Cd–Se"}, {"frequency_cm-1": 199, "symmetry": "A1", "area_percent_of_strongest": null, "kinetic_energy_and_motion": "Se 64%, Cd 36%; stretches Cd–Se"}], "optical_modes_by_where_symmetry_allows_them": {"Raman and infrared": "9A1 + 9E"}, "mean_electronic_permittivity": 7.75}, "structure": {"cell": {"a": 4.322, "c": 52.879}, "sites": [["Hg", "3a", 0, 0, 0], ["Cd", "3a", 0, 0, 0.1997], ["Cd", "3a", 0, 0, 0.4], ["Cd", "3a", 0, 0, 0.5995], ["Cd", "3a", 0, 0, 0.7999], ["Se", "3a", 0, 0, 0.0503], ["Se", "3a", 0, 0, 0.2497], ["Se", "3a", 0, 0, 0.45], ["Se", "3a", 0, 0, 0.6494], ["Se", "3a", 0, 0, 0.8499]], "relaxed_in": "r²SCAN+rVV10", "starting_structure": "a calculated one from the Alexandria database"}, "ground_state": {"method": "r²SCAN+rVV10", "program": "dft", "energy_above_hull_meV_per_atom": 7, "magnetic_order": "none"}, "notes_on_the_results": {"notes": ["In r²SCAN+rVV10 the least direct gap is only 0.48 eV, under our limit of 0.7 eV, below which a response of third order depends strongly on the gap, and may not be converged. So the lines' areas are unsettled, and nothing that rests on them counts as a value.", "Its lines under 50 cm⁻¹ aren't counted among the strongest, in the shares or in the efficiencies. They lie close to the laser's own line, and their areas go nearly as the inverse square of an unsure frequency. As calculated, and in percent of the strongest line above 50 cm⁻¹, those areas are 179 at 18, 21 at 23, 35 at 27 and 2 at 31 cm⁻¹.", "By the unsettled areas, the line of largest area above 50 cm⁻¹, at 199 cm⁻¹ and of symmetry A1, has an efficiency of 667 × 10⁻⁹ per cm and steradian, and 30% of the area of all the transverse lines above 50 cm⁻¹. Together, they have 2188 × 10⁻⁹ per cm and steradian.", "In the vibration at 199 cm⁻¹, with the largest move of an atom taken as 0.1 Å, the first-order changes of length include −0.14 to +0.16 Å for Cd–Se (2.64 to 2.65 Å long) and +0.02 to +0.04 Å for Hg–Se (2.66 Å long).", "For the three strongest lines above 50 cm⁻¹ by the unsettled areas, the sites with at least 15% of the kinetic energy are: Se3 (25%) and Se2 (22%) in the A1 line at 199 cm⁻¹; Hg (25%), Cd2 (21%) and Cd3 (20%) in the A1 line at 103 cm⁻¹; Hg (44%) and Cd1 (15%) in the A1 line at 61 cm⁻¹. An element's sites are numbered in the structure's order.", "With a least direct gap of only 0.48 eV in r²SCAN+rVV10, the Raman strengths are rough, and in our test a gap of 1.2 eV gave ZnO the wrong strongest line. They grow fast as a gap narrows, so any error in the gap shows in them, and a laser of 2.33 eV that is near the real gap, or above it, gives other strengths, by resonance.", "The lowest frequency is too near zero to tell whether the crystal would distort, since for such a vibration a real one under 20 cm⁻¹ can't be told from an imaginary one.", "A separate calculation of its harmonic spectrum, by frozen waves, found no imaginary mode at its own wavevectors.", "The remaining notes are on the crystal's structure and ground state.", "In r²SCAN+rVV10, a gap as narrow as this crystal's is often half the real one, or less."]}, "run_times": {"this_property": ["r²SCAN+rVV10 finite-difference Γ-point phonons with their ground state (10 atoms, 169 k-points): 2.4 min on 16 vCPUs (AMD EPYC).", "r²SCAN DFPT permittivity and Born charges with their ground state (10 atoms, 169 k-points, further k-points of its own for the field's response): 67 s on 16 vCPUs (AMD EPYC).", "r²SCAN DFPT Raman tensors and χ⁽²⁾ with their ground state (10 atoms, 49 k-points, 392-point k-mesh for the density and further k-points of its own for the field's response): 29 min on 16 vCPUs (AMD EPYC).", "Together these used 8.6 vCPU-hours."]}}